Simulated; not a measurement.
{"formula": "Sc3P", "space_group": "Cmcm", "property": "altermagnetism and spin splitting", "method": {"name": "r²SCAN", "program": "dft", "known_error": "Its classing of a given order agreed with a second analysis for all 137 antiferromagnets in our tests, so it is as sure as the calculated order and structure."}, "caution": "The crystal's structure or ground state is in some doubt; see the notes after the results.", "structure": {"cell": {"a": 3.662, "b": 10.908, "c": 8.221}, "sites": [["Sc", "4c", 0, 0.0684, 0.25], ["Sc", "8f", 0, 0.3593, 0.0547], ["P", "4c", 0, 0.7529, 0.25]], "relaxed_in": "r²SCAN", "starting_structure": "a calculated one from the Alexandria database"}, "values": {"is_altermagnet": false, "largest_spin_moment_within_a_sphere_μB": 0.28}, "ground_state": {"method": "r²SCAN", "program": "dft", "energy_above_hull_meV_per_atom": 0, "magnetic_order": "antiferromagnetic"}, "notes_on_the_results": {"notes": ["In the calculated order, spins are parallel out to 3.14 Å, and opposed in half of the Sc2–Sc2 pairs at 3.21 Å and in all of the Sc1–Sc2 pairs at 3.34 Å. An element's sites are numbered as they come in the structure. The real crystal's pattern can be another.", "It isn't an altermagnet, since a translation takes one spin's atoms to the other's, which makes the two spins' bands the same at every k-point. None of the orders that were searched is one.", "The remaining notes are on the crystal's structure and ground state.", "DFT often gives a metal weak moments that the real one lacks, so this one's may not be real."]}}